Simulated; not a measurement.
{"formula": "Na4ScNp3S8", "space_group": "R-3m", "property": "electric field gradients and quadrupole couplings", "method": {"name": "r²SCAN", "program": "dft", "known_error": "In our tests on 74 crystals, none a known magnet or with a U, 83 quadrupole couplings lay typically 10% from the measured ones, but small ones can be far off, and in four salts with nearly degenerate d orbitals Fe's Mössbauer splittings were mostly 1.6 to 3 times too large."}, "notes": ["The gradients are for atoms at rest. Vzz is the tensor's principal value of largest size. A coupling is the size of eQVzz/h, for the isotope's tabulated quadrupole moment Q (Stone, IAEA, INDC(NDS)-0833, 2021). A site's number counts its element's sites in the structure's order.", "Spin–orbit coupling is left out, which can move the gradients at and beside Np. In our tests it moved some heavy elements' by next to nothing, and Bi's in Bi₂Se₃ by over half.", "The gradients are those of the magnetic state, whose order, uneven filling of the orbitals or slight distortion can give a site a gradient or an asymmetry that the structure's symmetry forbids. Where it makes a site's atoms differ, the largest is given. An NQR line leaves out the hyperfine field of that order, which would split it.", "The remaining notes are on the crystal's structure and ground state.", "A partly filled 5f shell has several states in r²SCAN, and a calculation can end in one that is up to 0.1 eV per atom above the lowest, with another gap and another ranking of the magnetic orders.", "The ground state's moments on neptunium are the spins alone, without the orbital moments that spin–orbit coupling brings. The real moments on neptunium, and their order, may be quite different, or they may vanish.", "r²SCAN puts the filled 5f levels of neptunium too high and the empty ones too low, so the real gap may be much wider than r²SCAN's.", "The ground state's two gaps alone don't show whether spin–orbit coupling has inverted the bands.", "With spin–orbit coupling a gap in r²SCAN is usually too narrow, unless the bands are inverted, so it needn't be nearer the real one than the gap without.", "r²SCAN can choose the wrong magnetic order, or give one to a crystal that really has none."], "caution": "The crystal's structure or ground state is in some doubt; see the notes after the results.", "structure": {"cell": {"a": 8.046, "c": 19.771}, "sites": [["Na", "3a", 0, 0, 0], ["Na", "9e", 0.5, 0, 0], ["Sc", "3b", 0, 0, 0.5], ["Np", "9d", 0.5, 0, 0.5], ["S", "6c", 0, 0, 0.2448], ["S", "18h", 0.1582, 0.8418, 0.5753]], "relaxed_in": "r²SCAN", "starting_structure": "a calculated one from the Alexandria database"}, "values": {"sites": {"Na1": {"Vzz_1e21_V_per_m2": 0.009, "asymmetry": 0.0, "Vzz_axis": "along c", "isotope": "23Na", "quadrupole_coupling_size_MHz": 0.022, "highest_NQR_line_MHz": 0.011}, "Na2": {"Vzz_1e21_V_per_m2": -0.2, "asymmetry": 0.38, "Vzz_axis": "at 43° to its shortest bond (to S)", "isotope": "23Na", "quadrupole_coupling_size_MHz": 0.509, "highest_NQR_line_MHz": 0.26}, "Sc": {"Vzz_1e21_V_per_m2": 0.144, "asymmetry": 0.0, "isotope": "45Sc", "quadrupole_coupling_size_MHz": 0.764, "highest_NQR_line_MHz": 0.164}, "Np": {"Vzz_1e21_V_per_m2": null}, "S1": {"Vzz_1e21_V_per_m2": 1.04, "asymmetry": 0.0, "isotope": "33S", "quadrupole_coupling_size_MHz": 1.74, "highest_NQR_line_MHz": 0.871}, "S2": {"Vzz_1e21_V_per_m2": 2.46, "asymmetry": 0.29, "isotope": "33S", "quadrupole_coupling_size_MHz": 4.14, "highest_NQR_line_MHz": 2.1}}}, "ground_state": {"method": "r²SCAN", "program": "dft", "energy_above_hull_meV_per_atom": 14, "magnetic_order": "ferromagnetic", "kind_of_order_is_decided_in_this_method": false}, "notes_on_the_results": {"notes": ["In 10²¹ V/m², Vzz comes out as +18.0 (asymmetry 0.23) at Np. That isn't given as a value, since the f shell may be partly filled, and this calculation can't be relied on for which of its orbitals are filled.", "The remaining notes are on the crystal's structure and ground state.", "The magnetic order is undecided, since the lowest states are too close to rank with confidence.", "The gap depends on the order: in r²SCAN and on the same k-points, another state, with opposed spins and no net moment, has a gap that is 0.12 eV wider."]}, "run_times": {"this_property": ["r²SCAN single point with electric field gradients (16 atoms, 128 k-points, spin-polarised): 86 s on 16 vCPUs (Intel Xeon)."]}}